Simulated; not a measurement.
{"formula": "MoO3", "space_group": "P2_1/c", "property": "dielectric response", "method": {"name": "r²SCAN perturbation theory, at 0 K", "program": "dft"}, "notes": ["The indices and the reflectance, at normal incidence, hold well below the gap and above the vibrations, and the polarisability is by Clausius and Mossotti's relation. A single permittivity is a mean over directions, and the single index and the reflectance follow from the mean electronic permittivity. The principal indices are listed lowest first, and the birefringence is their spread.", "Tensors have x along a and y in the plane of a and b, and a Born tensor is that of the atom at its site's listed position, with a row for each direction of the field. An element's sites are numbered in the structure's order.", "The listed frequencies are harmonic, at Γ and transverse, with each degenerate set given once. Stability away from Γ wasn't calculated.", "The remaining notes are on the crystal's structure and ground state.", "The gap in r²SCAN is typically 20 to 30% too narrow, by our tests."], "values": {"static_permittivity": null, "electronic_permittivity": 5.48, "ionic_permittivity": null, "refractive_index": 2.34, "principal_refractive_indices": [2.129, 2.232, 2.632], "birefringence": 0.502, "reflectance_below_the_gap": 0.161, "electronic_polarisability_Å3_per_formula_unit": 7.67, "static_permittivity_tensor": null, "electronic_permittivity_tensor": [[6.93, 0, 0.05], [0, 4.98, 0], [0.05, 0, 4.54]], "born_charges_e": [{"site": "Mo1", "mean": 7.69, "tensor": [[10.25, -1.19, 1.17], [0.66, 6.72, -1.18], [-0.43, 0.18, 6.09]]}, {"site": "Mo2", "mean": 7.64, "tensor": [[10.25, -1.16, -1.05], [0.52, 6.74, 0.21], [0.59, 0.68, 5.93]]}, {"site": "O1", "mean": -2.32, "tensor": [[-1.25, 0.17, -0.11], [0.28, -4.84, -0.89], [0.08, -0.41, -0.86]]}, {"site": "O2", "mean": -2.04, "tensor": [[-1.16, 0.02, -0.26], [0.08, -0.86, 0.67], [-0.37, 0.41, -4.1]]}, {"site": "O3", "mean": -2.07, "tensor": [[-1.16, 0.07, 0.13], [0.01, -0.74, 0.55], [0.22, 0.07, -4.31]]}, {"site": "O4", "mean": -3.34, "tensor": [[-7.9, 1.25, -1.28], [0.59, -1.09, 0.18], [-0.7, 0.2, -1.01]]}, {"site": "O5", "mean": -3.29, "tensor": [[-7.76, -1.25, 1.21], [-0.57, -1.11, 0.12], [0.65, 0.16, -1.0]]}, {"site": "O6", "mean": -2.27, "tensor": [[-1.26, 0.13, 0.18], [0.25, -4.82, 0.56], [-0.03, 0.32, -0.74]]}], "infrared_active_frequencies_cm-1": [48, 73, 76, 94, 122, 163, 179, 185, 204, 213, 226, 231, 249, 258, 266, 272, 279, 288, 296, 303, 316, 323, 330, 336, 344, 364, 370, 376, 398, 404, 434, 448, 468, 513, 541, 753, 775, 777, 839, 840, 901, 939, 1001, 1003, 1013], "permittivity_that_each_adds": null, "other_optical_frequencies_cm-1": [40, 51, 70, 81, 88, 106, 118, 120, 163, 168, 183, 185, 186, 193, 202, 235, 252, 259, 268, 273, 279, 292, 315, 320, 333, 342, 348, 356, 366, 394, 395, 415, 416, 432, 466, 488, 496, 522, 750, 750, 765, 821, 836, 859, 917, 986, 1007, 1029], "highest_polar_longitudinal_frequency_cm-1": 1013}, "measured": ["Measured on MoO3 (Pnma): electronic permittivity 5.31.", "Measured on MoO3 (alpha, orthorhombic layered, Pnma): highest zone-centre phonon 992 cm⁻¹ (300 K, micro-Raman).", "Measured on MoO3 (Pnma): highest zone-centre phonon 996 cm⁻¹ (298 K, b_u Mo-O1 stretch, infrared spectroscopy).", "Measured on MoO3 (orthorhombic alpha, Pnma): highest zone-centre phonon 994 cm⁻¹ (powder, micro-Raman).", "Measured on MoO3 (Pnma): refractive index 2.3."], "structure": {"cell": {"a": 7.19, "b": 7.621, "c": 10.529, "beta": 131.95}, "sites": [["Mo", "4e", 0.0381, 0.0437, 0.2871], ["Mo", "4e", 0.4582, 0.5352, 0.7084], ["O", "4e", 0.0226, 0.239, 0.7297], ["O", "4e", 0.2074, 0.0135, 0.9976], ["O", "4e", 0.2139, 0.0536, 0.5039], ["O", "4e", 0.2838, 0.5354, 0.2831], ["O", "4e", 0.2859, 0.5361, 0.7879], ["O", "4e", 0.4901, 0.7389, 0.2074]], "relaxed_in": "r²SCAN", "starting_structure": "a calculated one from the Materials Project"}, "ground_state": {"method": "r²SCAN", "program": "dft", "energy_above_hull_meV_per_atom": 0, "magnetic_order": "none"}, "notes_on_the_results": {"notes": ["The static permittivity is too unsure to count as a result. It rests on a soft polar vibration, at about 73 cm⁻¹, which needs a finer k-mesh than this calculation has. As calculated, the static permittivity would be 12.6 along b, and from 8.43 to 527 in the plane of a and c, with a mean of 183. The lowest vibration that adds 0.1 or more is at 48 cm⁻¹ (kinetic energy 91% Mo). The polar vibrations' mean frequency, weighted by what each adds and taken over inverse squares, is only roughly 74 cm⁻¹.", "The lowest optical vibration's kinetic energy is 97% Mo, and the highest one's 97% O.", "The structure's symmetry forbids piezoelectricity."], "on_the_method": {"known_error": "In our tests against measurements, in r²SCAN, electronic permittivities over 5, in transition metals' compounds, were typically 16% too high (12 crystals)."}}, "run_times": {"this_property": ["r²SCAN DFPT Γ-point phonons, permittivity and Born charges with their ground state (32 atoms, 36 k-points, 96-point k-mesh for the field's response in a reduced basis): 21 min on 16 vCPUs (AMD EPYC)."]}}